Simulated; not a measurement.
{"formula": "Cu2ScGaO4", "space_group": "P-3m1", "property": "band gap", "method": {"name": "HSE06, without phonons or spin–orbit coupling, but for the values that name the coupling", "program": "dft", "known_error": "In our tests on 80 compounds of Cu or Ag, HSE06 missed the measured gap by 0.35 eV on average, and was usually too narrow."}, "notes": ["The remaining notes are on the crystal's structure and ground state.", "r²SCAN binds monovalent Cu in oxides too weakly against divalent Cu and the metal, by about 0.1 eV for each Cu atom in our test against measurement. So it makes Cu₂O unstable against CuO and Cu, though the real one is stable."], "values": {"band_gap_eV": 2.52, "gap_type": "indirect", "valence_top_at": "H", "conduction_bottom_at": "Γ", "least_direct_gap_eV": 3.65, "least_direct_gap_at": "Γ", "band_gap_with_spin_orbit_eV": 2.51}, "structure": {"cell": {"a": 3.092, "c": 11.411}, "sites": [["Cu", "2d", "1/3", "2/3", 0.2538], ["Sc", "1a", 0, 0, 0], ["Ga", "1b", 0, 0, 0.5], ["O", "2d", "1/3", "2/3", 0.0937], ["O", "2d", "1/3", "2/3", 0.4154]], "relaxed_in": "r²SCAN", "starting_structure": "a calculated one from the Open Quantum Materials Database"}, "ground_state": {"method": "r²SCAN", "program": "dft", "energy_above_hull_meV_per_atom": 38, "band_gap_eV": 1.39, "magnetic_order": "none"}, "notes_on_the_results": {"notes": ["The gap with spin–orbit coupling is HSE06's, less the 0.01 eV that the coupling takes from the gap in r²SCAN on this structure."]}, "run_times": {"this_property": ["HSE06 single point with band energies (8 atoms, 225 k-points, bands at 6 k-points): 19 s on 16 vCPUs (AMD EPYC).", "r²SCAN+SOC single point with band energies (8 atoms, 144 k-points, with a search for the band edges over many further k-points): 15 s on 16 vCPUs (Intel Xeon).", "Together these used 9.1 vCPU-minutes.", "Of these, the runs added for a study of the band edges with spin–orbit coupling (methods run: r²SCAN+SOC) used 4.0 vCPU-minutes.", "A calculation may also rest on runs that weren't added for it."]}}